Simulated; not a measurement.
{"formula": "KLiBe2Cl6", "space_group": "R-3", "property": "orbital make-up of the electronic states", "method": {"name": "r²SCAN+rVV10, with Löwdin's projections of the states", "program": "our DFT code", "known_error": "In our tests on 61 crystals, our DFT code and VASP agreed within 0.05 eV on a centre and 1 point on a share nine times in ten, but another choice of orbitals often changes a share by 10 to 60% of itself, and typically moves a centre by 0.1 eV, or by 0.3 for an early metal's d and 0.7 for a metal's p."}, "notes": ["Our DFT code projects the states on free atoms' orbitals, made orthogonal by Löwdin's method, and our own script averages over energy, so counts and shares are approximate.", "A shell's centre is the mean energy of the middle 80% of its filled states, over all its element's atoms, and its marks are the means around their 10% and 90% points. Its count includes its share of the bonds, so a formally empty shell has one too.", "Energies are from the valence-band top, and states are counted down to −17 eV. A shell may have gaps between its marks, so its centre is a mean and needn't be a level. Weight in a distant band can pull a mark far out, and the centre too.", "The shares of the highest filled and the lowest empty state are means over any states that are degenerate with them. Those within 0.3 eV can differ, since a flatter band nearby can outweigh that state.", "The remaining notes are on the crystal's structure and ground state.", "The gap of a halide in r²SCAN+rVV10 is typically 25 to 35% too narrow, by our tests."], "caution": "Some of these results are doubtful; see the notes after them.", "structure": {"cell": {"a": 6.404, "c": 20.352}, "sites": [["K", "3a", 0, 0, 0], ["Li", "3b", 0, 0, 0.5], ["Be", "6c", 0, 0, 0.2378], ["Cl", "18f", 0.0142, 0.3896, 0.908]], "relaxed_in": "r²SCAN+rVV10", "starting_structure": "a calculated one from the Alexandria database"}, "values": {"filled_shells": {"K 3p": {"electrons_per_atom": 6.0, "centre_eV": -10.77, "lower_mark_eV": -10.8, "upper_mark_eV": -10.8}, "Cl 3p": {"electrons_per_atom": 5.5, "centre_eV": -1.18, "lower_mark_eV": -2.9, "upper_mark_eV": -0.2}}, "shares_within_0.3_eV_of_the_valence_band_top_percent": {"Cl 3p": 99, "the rest": 1}, "shares_within_0.3_eV_of_the_conduction_band_bottom_percent": {"Cl 3p": 9, "the rest": 91}, "shares_of_the_highest_filled_state_percent": {"Cl 3p": 99, "the rest": 1}, "shares_of_the_lowest_empty_state_percent": {"Cl 3p": 1, "the rest": 99}}, "ground_state": {"method": "r²SCAN+rVV10", "program": "our DFT code", "energy_above_hull_meV_per_atom": 62, "magnetic_order": "none"}, "notes_on_the_results": {"notes": ["The highest energy at which K 3p holds most of the states is −10.75 eV, and the next band begins 7.30 eV above that.", "The rest of the states lies in shells that aren't named, such as most elements' outer s, or in no orbital, as between the atoms. At the conduction-band bottom it is so large that the named shells are a poor description. Most metals' empty p shells aren't projected on, so their neighbours' counts and shares take in part of that weight."]}, "run_times": {"this_property": ["Our DFT code, r²SCAN+rVV10 single point with density of states (10 atoms, 5×5×5 k-mesh, 11×11×11 k-mesh for the density of states): 22 s on 16 vCPUs (Intel Xeon)."]}}